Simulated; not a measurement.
{"formula": "Ba2Bi2O7", "space_group": "Imma", "property": "point defect", "of": {"defect": "Bi vacancy", "site": ["Bi", "4d", 0.25, 0.25, 0.75]}, "method": {"name": "HSE06 supercell at one k-point, with the atoms held where r²SCAN left them after a search in PBEsol, and corrected for its size", "program": "VASP 6.6.1, with our DFT code for the band gap and the permittivities, and pydefect 0.10.1 for the correction"}, "notes": ["At a charge of −3 or above, the vacancy's holes can bond the anions around it in many ways. So further starting structures brought those anions together, or moved one towards the empty site. The most promising new structures, if any, were also relaxed in r²SCAN, and count where it finds them clearly lower. A still lower one isn't ruled out.", "Only the nearest neighbours are listed, so longer bonds may be left out."], "caution": "Some of these results are doubtful; see the notes after them.", "structure": {"cell": {"a": 8.011, "b": 11.038, "c": 8.175}, "sites": [["Ba", "4a", 0, 0, 0], ["Ba", "4c", 0.25, 0.25, 0.25], ["Bi", "4b", 0, 0, 0.5], ["Bi", "4d", 0.25, 0.25, 0.75], ["O", "4e", 0, 0.25, 0.8512], ["O", "8h", 0, 0.0915, 0.2851], ["O", "16j", 0.204, 0.1192, 0.5673]], "relaxed_in": "r²SCAN", "starting_structure": "a guess, made by putting other elements into another crystal's structure, and relaxing or resizing it with learned potentials"}, "values": {"host_band_gap_eV": 1.43, "stable_charges": null, "transition_levels": [{"charges": "+3/+2", "above_valence_band_eV": null, "below_conduction_band_eV": null}, {"charges": "+2/+1", "above_valence_band_eV": null, "below_conduction_band_eV": null}, {"charges": "+1/0", "above_valence_band_eV": null, "below_conduction_band_eV": null}]}, "ground_state": {"method": "r²SCAN", "program": "our DFT code", "energy_above_hull_meV_per_atom": 0, "magnetic_order": "none"}, "notes_on_the_results": {"notes": ["Charges from +3 to −5 were calculated, in a supercell of 88 atoms whose images lie 11.4 Å apart. There, at one mean-value k-point, away from Γ, VASP relaxed 78 defect structures with PBEsol, and then, with r²SCAN, the best at each charge that the defect held. A relaxation stops, often at its first step in the second functional, once it is predicted to gain under 4 meV more in the first or 8 meV in the second, and that gain is counted. One that runs out of steps may have up to 50 meV left. The size correction (after Kumagai and Oba) uses a static permittivity of 16.5 to 19.4 by axis. Of two sites it is on the one that is lowest at a charge of −5, by 0.90 eV in PBEsol. Its other charges were started only there, and on another site its levels may differ.", "VASP then ran HSE06 on four of the defect's structures and on the perfect cell, with the atoms held. Those are the states that were stable in r²SCAN or might become so, and the hybrid hasn't tested any other charge. The valence-band top is the perfect cell's highest level, moved by r²SCAN's step from its k-point to the true top, and the gap of 1.4 eV is HSE06's by our DFT code. These values leave out spin–orbit coupling, which widens the ground state's gap by 0.03 eV.", "As the Fermi level rises through the gap, the defect's charge seems to go from +3 to +2, then +1, then 0. (+3/+2) isn't settled: at a charge of +2, not every starting structure settled in the search for a distortion that traps its electron. (+2/+1) isn't settled: at a charge of +2, not every starting structure settled in the search for a distortion that traps its electron. (+1/0) isn't settled: at a charge of +1, a further electron may well be held like the one before it, but this method can't show by how much. It isn't known whether the defect can turn negative.", "Counting from the valence-band top, the study from r²SCAN's energies, in the same gap, has (+3/+2) at 1.33 eV; (+2/+1) at 1.42 eV; (+1/0) not settled.", "At a charge of +3, one O atom nearby moves 1.7 Å, and then has 2 O at 1.44 Å, while 3 other O atoms move 1.2 to 1.7 Å, and 6 atoms have between them formed 4 O–O bonds of 1.44 Å.", "In HSE06 some of the charge is in a band at a charge of 0, so that state is left out.", "At a charge of +2, HSE06 leaves a force of 2.0 eV/Å, net of any in the perfect cell, on an atom of a localised state that misses being stable by 0.23 eV, so that state might gain up to some tenths of an eV by relaxing.", "These further numbers aren't settled. A state at a charge of 0 isn't counted, since some of the charge is in a band. If it is counted, then by HSE06's own states, at +3, +2, +1 and 0, the metastable (+2/+1) lies 0.07 eV below the conduction-band bottom, (+3/+2) lies 0.11 eV inside the conduction band and (+1/0) lies 0.67 eV inside the conduction band. The energy of so spread an electron depends on the cell. At its one k-point, the perfect crystal's lowest empty level lies 0.42 eV above the conduction-band bottom, and the electron gains up to 0.09 eV by exchange with itself.", "The remaining notes are on the crystal's structure and ground state.", "At its size, the gap in r²SCAN is typically 20 to 40% too narrow, by our tests, and can be under half the real one."], "on_the_method": {"known_error": "This sort of defect wasn't checked systematically, but donors' levels deeper than 0.1 eV were 0.3 eV from measured ones on average, and anion vacancies' 0.5 eV."}}, "run_times": {"this_property": ["Our DFT code, r²SCAN single point (22 atoms, 3×3×3 k-mesh): 15 s on 4 vCPUs (AMD EPYC).", "Our DFT code, HSE06 single point with band energies (22 atoms, 48 k-points, bands at 3 k-points): 19 min on 16 vCPUs (AMD EPYC).", "Our DFT code, r²SCAN single point with band energies (22 atoms, 4×4×4 k-mesh, bands at 4 k-points): 18 s on 4 vCPUs (AMD EPYC).", "Our DFT code, r²SCAN DFPT Γ-point phonons, permittivity and Born charges with their ground state (22 atoms, 4×4×4 k-mesh, further k-points of its own for the field's response): 2.5 min on 16 vCPUs (AMD EPYC).", "pydefect, finite-size charge corrections, 92 runs: 2 to 4 s each on 4 vCPUs, summing to 4.2 min.", "Its runs, timed or not, include those on the perfect crystal, and the semilocal search for the defect's structures."]}}